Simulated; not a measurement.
{"formula": "Au5Zn4Ga", "space_group": "P4/mmm", "property": "optical response and colour of a metal", "method": {"name": "r²SCAN", "program": "dft", "known_error": "In our tests on 21 metals, its reflectance near 633 nm missed the measured one by 4 percentage points in the median, but by 19 to 28 in copper, TiN and AuAl₂, and in an earlier test by 38 in VN."}, "notes": ["The spectrum is that of independent particles, without local fields or spin–orbit coupling. The free electrons' damping isn't calculated, but taken as 0.1 eV. The transitions between bands are smeared by 0.1 eV, and their lifetimes, which would smooth peaks and dips, are left out.", "A reflectance is a flat surface's at normal incidence, and the colour is that of its mirror reflection in daylight. They and ε are means over polarisations. The film is free-standing and has that mean ε, and the sunlight is AM1.5G. The sphere is far smaller than the wavelength, and a value for a range is a mean over photon energy. The dip is the lowest clear local minimum from 390 to 750 nm, and its place is only rough.", "r²SCAN puts the filled d bands of Au too high, so any transitions from them begin too low, in a true metal by some tenths of an eV.", "The lowest plasmon is taken as the first energy at which ε₁ rises through zero with an ε₂ under 2, or under 5 if that zero is sharp. The strongest peak of energy loss can lie far higher. Over 8 eV ε₁ often grazes zero, so the plasmon can be many eV wide, and another zero could have counted. Its energy hasn't been tested against measurement."], "structure": {"cell": {"a": 3.151, "c": 16.029}, "sites": [["Au", "1a", 0, 0, 0], ["Au", "2g", 0, 0, 0.196], ["Au", "2g", 0, 0, 0.3921], ["Zn", "2h", 0.5, 0.5, 0.0976], ["Zn", "2h", 0.5, 0.5, 0.2934], ["Ga", "1d", 0.5, 0.5, 0.5]], "relaxed_in": "r²SCAN", "starting_structure": "a calculated one from the Alexandria database"}, "values": {"unscreened_plasma_energy_of_free_electrons_eV": 8.1, "least_unscreened_plasma_energy_over_polarisations_eV": 7.87, "polarisation_of_plasmon_and_onset": "none, as they are those of the mean ε", "lowest_plasmon_eV": 11.7, "interband_onset_eV": null, "reflectance_percent": {"450 nm": 75, "550 nm": 73, "633 nm": 74, "650 nm": 74}, "permittivity_at_633_nm": {"ε1": -18, "ε2": 19}, "dip_in_reflectance": {"wavelength_nm": 510, "reflectance_percent": 72}, "interband_ε2": {"0.5 eV": 95, "0.75 eV": 39, "1 eV": 21, "1.25 eV": 18, "1.5 eV": 19, "2 eV": 18, "3 eV": 8.5, "5 eV": 3.4}, "plasmonic_quality_−ε1/ε2_at_633_nm": 0.94, "colour_CIELAB": {"L*": 88, "a*": 1, "b*": -1, "C*": 1}, "sunlight_absorbed_by_an_opaque_piece_percent": 19, "daylight_through_a_10_nm_film_percent": 20, "width_of_hyperbolic_range_eV": 0.0, "absorption_of_a_small_sphere_in_water_um2_per_um3": {"400 to 700 nm": 11, "700 to 1350 nm": 2.4}, "mean_interband_ε2_from_800_to_2500_nm": 31}, "ground_state": {"method": "r²SCAN", "program": "dft", "energy_above_hull_meV_per_atom": 53, "magnetic_order": "none"}, "notes_on_the_results": {"notes": ["The free electrons' plasma energy is 8.10 eV (8.2 across c and 7.9 along c). The mean ε₁ first rises through zero at 8.03 eV, but with an ε₂ of 3.3 that is too damped to count as a plasmon. With such a loss a zero counts only if its width is under a fifth of its energy, and this one's width is more than that energy. The lowest zero that is sharp, or has little loss, is the plasmon at 11.70 eV.", "Up to 8 eV, the mean ε₂ of the transitions between bands has a local peak of 4.0 at 6.3 eV. It is already over 1 at 0.3 eV, the lowest energy that is looked at, so no onset is given. A clear window, in which it stays under 1 just above the plasmon, is looked for only where the plasmon lies under 5 eV.", "At 633 nm, depending on the polarisation, it reflects 73% across c and 75% along c, a contrast of 2 points.", "Between 0.5 and 5 eV, a small sphere of it in water absorbs with its most prominent peak at 4.48 eV, where its cross-section for each volume is 147 μm² per μm³ and ε is −3.2 + 3.2i. The sphere's plasmon needs ε₁ near −3.5 and a small ε₂."]}, "run_times": {"this_property": ["r²SCAN single point with independent-particle optics (10 atoms, 392 k-points, 129 bands, k·p interpolation between the k-points): 86 s on 4 vCPUs (AMD EPYC)."]}}